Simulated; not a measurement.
{"formula": "Nb2RuB2", "space_group": "P4/mnc", "property": "optical response and colour of a metal", "method": {"name": "r²SCAN", "program": "dft", "known_error": "In our tests on 21 metals, its reflectance near 633 nm missed the measured one by 4 percentage points in the median, but by 19 to 28 in copper, TiN and AuAl₂, and in an earlier test by 38 in VN."}, "notes": ["The spectrum is that of independent particles, without local fields or spin–orbit coupling. The free electrons' damping isn't calculated, but taken as 0.1 eV. The transitions between bands are smeared by 0.1 eV, and their lifetimes, which would smooth peaks and dips, are left out.", "A reflectance is a flat surface's at normal incidence, and the colour is that of its mirror reflection in daylight. They and ε are means over polarisations. The film is free-standing and has that mean ε, and the sunlight is AM1.5G. The sphere is far smaller than the wavelength, and a value for a range is a mean over photon energy. The dip is the lowest clear local minimum from 390 to 750 nm, and its place is only rough.", "The lowest plasmon is taken as the first energy at which ε₁ rises through zero with an ε₂ under 2, or under 5 if that zero is sharp. The strongest peak of energy loss can lie far higher. Over 8 eV ε₁ often grazes zero, so the plasmon can be many eV wide, and another zero could have counted. Its energy hasn't been tested against measurement."], "structure": {"cell": {"a": 5.899, "c": 6.811}, "sites": [["Nb", "8h", 0.1667, 0.313, 0], ["Ru", "4e", 0, 0, 0.2792], ["B", "8g", 0.1122, 0.6122, 0.25]], "relaxed_in": "r²SCAN", "starting_structure": "a calculated one from the Open Quantum Materials Database"}, "values": {"unscreened_plasma_energy_of_free_electrons_eV": 3.1, "polarisation_of_plasmon_and_onset": "none, as they are those of the mean ε", "lowest_plasmon_eV": 23.49, "interband_onset_eV": null, "reflectance_percent": {"450 nm": 51, "550 nm": 51, "633 nm": 54, "650 nm": 54}, "permittivity_at_633_nm": {"ε1": 6.7, "ε2": 22}, "dip_in_reflectance": {"wavelength_nm": 470, "reflectance_percent": 50}, "interband_ε2": {"0.5 eV": 82, "0.75 eV": 55, "1 eV": 40, "1.25 eV": 33, "1.5 eV": 27, "2 eV": 22, "3 eV": 23, "5 eV": 14}, "colour_CIELAB": {"L*": 77, "a*": 2, "b*": 1, "C*": 2}, "sunlight_absorbed_by_an_opaque_piece_percent": 42, "daylight_through_a_10_nm_film_percent": 19, "width_of_hyperbolic_range_eV": 0.0, "absorption_of_a_small_sphere_in_water_um2_per_um3": {"400 to 700 nm": 10, "700 to 1350 nm": 4.3}, "mean_interband_ε2_from_800_to_2500_nm": 44}, "ground_state": {"method": "r²SCAN", "program": "dft", "energy_above_hull_meV_per_atom": 33, "magnetic_order": "none"}, "notes_on_the_results": {"notes": ["The DFT code found the electrons' ground state again for the spectrum, with its own PAW datasets, at the structure that an earlier build had relaxed. The spectrum's ε₁ includes, at each photon energy, the part from the empty bands above those that are summed, and from the atoms' cores where their datasets allow that.", "The mean ε₁ first rises through zero at 1.10 eV, but with an ε₂ of 37 that is too damped to count as a plasmon. The lowest zero that is sharp, or has little loss, is the plasmon at 23.49 eV.", "The mean ε₂ of the transitions between bands is already over 1 at 0.3 eV, the lowest energy that is looked at, so no onset is given. A clear window, in which it stays under 1 just above the plasmon, is looked for only where the plasmon lies under 5 eV.", "At 633 nm, by axis, ε is 12 + 24i across c and −4.1 + 20i along c. Depending on the polarisation, it reflects 52% across c and 58% along c, a contrast of 6 points.", "The absorption of a small sphere of it in water has no strong, clear peak between 0.5 and 5 eV, but rises to 39 μm² per μm³ by 5 eV. The sphere's plasmon needs ε₁ near −3.5 and a small ε₂.", "From 1.02 eV to 2.19 eV, ε₁ is negative for one polarisation and positive for another, and that is the widest of several such stretches. But to count as hyperbolic it has to be larger in size than ε₂ in both, and no such range is 0.05 eV wide. Within that stretch it comes nearest at 1.96 eV, where ε is 12 + 24i across c and −4.1 + 20i along c."]}, "run_times": {"this_property": ["r²SCAN single point with independent-particle optics (20 atoms, 256 k-points, 139 empty bands, k·p interpolation between the k-points): 31 s on 16 vCPUs (Intel Xeon)."]}}